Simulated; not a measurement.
{"formula": "Na2Nb4O7(SeO3)4", "space_group": "P-1", "property": "effective masses", "method": {"name": "r²SCAN without spin–orbit coupling or phonons, as the bare bands' conductivity masses, averaged over each edge's carriers at 300 K", "program": "The DFT code and BoltzTraP2 26.3.1", "known_error": "We have no test on bands as narrow as its holes', whose masses depend strongly on the functional, and whose real carriers often hop as small polarons, while in our tests the electrons' masses of 12 semiconductors were 8% off HSE06's."}, "notes": ["A carrier's mass is the harmonic mean over directions.", "The distance to the next band is the least at one k-point, among the states within 0.1 eV of the edge.", "Coordinates of k are in the reciprocal axes of the conventional cell.", "The remaining notes are on the crystal's structure and ground state.", "The gap in r²SCAN is typically 20 to 30% too narrow, by our tests."], "values": {"electron_mass_mₑ": 2.8, "electron_masses_by_direction_mₑ": {"at 3° from c": 1.2, "at 9° from a": 6.7, "at 10° from the normal to the ac plane": 13}, "electron_density_of_states_mass_mₑ": 3.1, "effective_density_of_conduction_states_at_300_K_per_cm3": 1.3e+20, "conduction_bottom_at": "zone-boundary point k = (0, 0.5, −0.5)", "distance_to_the_next_conduction_band_eV": 0.14, "hole_mass_mₑ": 3.4, "hole_masses_by_direction_mₑ": {"at 4° from a": 1.4, "at 4° from the normal to the ab plane": 7.7, "at 8° from b": 29}, "hole_density_of_states_mass_mₑ": 4.1, "effective_density_of_valence_states_at_300_K_per_cm3": 2.1e+20, "valence_top_at": "zone-boundary point k = (0.5, −0.5, 0.5)", "distance_to_the_next_valence_band_eV": 0.03}, "structure": {"cell": {"a": 3.944, "b": 10.198, "c": 10.942, "alpha": 106.09, "beta": 90.04, "gamma": 97.76}, "sites": [["Na", "2i", 0.2726, 0.4367, 0.3612], ["Nb", "2i", 0.0688, 0.054, 0.1816], ["Nb", "2i", 0.1613, 0.3137, 0.7956], ["Se", "2i", 0.157, 0.6758, 0.9159], ["Se", "2i", 0.216, 0.7821, 0.5141], ["O", "1a", 0, 0, 0], ["O", "2i", 0.042, 0.1282, 0.7997], ["O", "2i", 0.0646, 0.1501, 0.3738], ["O", "2i", 0.1042, 0.262, 0.1714], ["O", "2i", 0.101, 0.276, 0.6095], ["O", "2i", 0.1442, 0.3781, 0.9882], ["O", "2i", 0.189, 0.5256, 0.8029], ["O", "2i", 0.259, 0.6336, 0.542], ["O", "2i", 0.3781, 0.6746, 0.206], ["O", "2i", 0.4683, 0.9276, 0.8072]], "relaxed_in": "r²SCAN", "starting_structure": "a calculated one from the Materials Project"}, "ground_state": {"method": "r²SCAN", "program": "dft", "energy_above_hull_meV_per_atom": 0, "magnetic_order": "none"}, "run_times": {"this_property": ["r²SCAN single point with band energies, 5 runs (29 atoms, 24 k-points): from 21 s (bands at 74 k-points) to 42 s (bands at 320 k-points) on 16 vCPUs (AMD EPYC), summing to 2.8 min.", "BoltzTraP2, band interpolation and Boltzmann transport (29 atoms, 11 bands, 503 irreducible k-points): 12 s on 4 vCPUs (AMD EPYC).", "Together these used 46 vCPU-minutes."]}}